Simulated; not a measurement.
{"formula": "Y2Ta4Al3N3", "space_group": "C2/c", "property": "Bader charges", "method": {"name": "r²SCAN, with Bader's analysis of the density", "program": "our DFT code", "known_error": "In our tests on over 100 crystals, our DFT code's and VASP's mean charges of an element differed by 0.01 e in the median, and by about 0.3 e at most, in perchlorates, where our DFT code's match a calculation with all the electrons."}, "notes": ["A Bader charge is not an oxidation state: in a salt it's usually smaller, and in an alloy it also counts how the atoms share the space.", "Our own script averages the atoms' charges, and gives any maximum of the density on a bond between two like atoms of a non-metal or metalloid to those atoms.", "Electrons between the atoms, as in an electride, count as an atom's unless the density has a maximum there.", "The values leave out spin–orbit coupling."], "structure": {"cell": {"a": 9.583, "b": 5.533, "c": 14.285, "beta": 103.24}, "sites": [["Y", "8f", 0.041, 0.0808, 0.8845], ["Ta", "8f", 0.1105, 0.4089, 0.079], ["Ta", "8f", 0.2268, 0.4209, 0.4208], ["Al", "4e", 0, 0.4263, 0.25], ["Al", "8f", 0.2447, 0.1595, 0.251], ["N", "4c", 0.25, 0.25, 0], ["N", "8f", 0.0837, 0.2506, 0.5]], "relaxed_in": "r²SCAN", "starting_structure": "a calculated one from the Open Quantum Materials Database"}, "values": {"mean_charges_e": {"Y": 1.59, "Ta": 0.87, "Al": -0.39, "N": -1.83}, "mean_basin_volumes_Å3": {"Y": 14.6, "Ta": 16.4, "Al": 18.7, "N": 11.1}}, "ground_state": {"method": "r²SCAN", "program": "our DFT code", "energy_above_hull_meV_per_atom": 134, "magnetic_order": "none"}, "run_times": {"this_property": ["Our DFT code, r²SCAN single point with Bader charges (24 atoms, 243 k-points): 22 s on 16 vCPUs (AMD EPYC)."]}}